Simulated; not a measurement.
{"fragment": "CCCH2CH2C(O)O", "formula": "C5H4O2", "face": "Ir(100)", "about": "Part of a network of reactions for the thermal atomic layer deposition of Ir on itself. The slab was cut from the crystal at rev-vdW-DF2's lattice (a = 3.859 Å), and is 7.7 Å thick, with its lowest 60% of atoms held. In rev-vdW-DF2 its surface energy is 22% above that of the lowest face that was tried, (111). In rev-vdW-DF2's tests of this slab with Cl, CO and an adatom, a finer k-mesh than the energies' moved an energy of adsorption by up to 0.009 eV (0.5%), a wider cell (where the site was the same) by 0.02 eV (0.9%), and more held layers by 0.06 eV (3.3%), where the percentages are of those energies' mean size. This face is as it was cut. A real clean Ir(100) takes on a denser, nearly hexagonal top layer, which many adsorbates undo, and which wasn't calculated.", "method": "Plane-wave PAW DFT. rev-vdW-DF2 made the structures and vibrations, from starts that learned potentials proposed, and r²SCAN+rVV10, optB88-vdW and RPBE are single points on those structures. optB88-vdW is close kin to rev-vdW-DF2, so their agreement shows little, and RPBE has no dispersion, so it binds large fragments too weakly. A star marks what is adsorbed. Each fragment is alone in its cell on a clean face, where a film that grows is crowded and rough. Energies are electronic, with no zero-point energy unless they say so. The slab is Ir80, with its lowest 48 atoms held, in a cell of 1.19 nm² by 25 Å, with a dipole correction. Its k-mesh is 2×2 shifted for structures and 3×3 shifted for energies, which are extrapolated from a Gaussian smearing of 0.2 eV. Each energy had a search for lower electronic states. rev-vdW-DF2's also tested for a magnet, and the other methods have spin only where it found one. Free molecules and solids were relaxed in rev-vdW-DF2 too, in cells and meshes of their own, and each method has one cutoff for them and the slab. Atoms count as bonded within 1.22 times the sum of their covalent radii plus 0.1 Å, and hollows of different stacking aren't told apart. Wavenumbers are with the slab held still, so by the reduced mass the stretch of a bond to one of its atoms is too low, by up to about half where that atom is much the lighter.", "search": "The learned potential PET-MAD relaxed 112 starts, which were made by docking it at random sites. It then tried 96 changes to the lowest. Another learned potential relaxed 144 more starts. DFT relaxed 5 of the proposed structures.", "known_errors": ["Against 9 binding energies of H, O and small molecules on Ru, Rh and Ir, derived from measurements, the mean absolute error was 0.33 eV (29% of the mean size) in rev-vdW-DF2, 0.49 (43%) in r²SCAN+rVV10, 0.33 (29%) in optB88-vdW and 0.29 (25%) in RPBE. In rev-vdW-DF2, all of them were too strong. RPBE's error is mostly that of NH₃ and two alkanes, which it binds too weakly or not at all. In rev-vdW-DF2, 7 differences between them of over 0.2 eV (0.61 on average) were 25% off, and 100% had the right sign. So rev-vdW-DF2 missed our pass mark (0.2 eV and 25%, with differences under 50% off and 85% right in sign). Trends between faces are barely tested. No measured case had a halogen, a precursor or a large ligand, or was on Mo or a compound.", "A random 75 early fragments were searched again, about three times as hard and from another seed. In rev-vdW-DF2 that found a state over 0.1 eV lower (3% of a mean formation energy) in 6 of them, by at most 0.8 eV. The larger ones among them had had about 50 to 65 starts on PET-MAD, where later ones have 112."], "first_starts_that_became_something_else_on_PET-MAD": {"CCCHCH2C(O)O* + H*": 2, "cyclo[C(C)CH2CH2C(O)O]*": 1}, "formation_energy_eV": {"reaction": "5 CH4(g) + 2 H2O(g) → CCCH2CH2C(O)O* + 10 H2(g)", "rev-vdW-DF2": 4.44, "r²SCAN+rVV10": 4.85, "optB88-vdW": 4.42, "RPBE": 6.65, "range": "2.23 eV, 44% of their mean size (0.43 eV without RPBE)", "signs": "agree"}, "in_rev-vdW-DF2": {"bonded": "C to 4 Ir; C to 2 Ir; O to 1 Ir (×2)", "bonds_to_the_slab_Å": {"C1–Ir(s)": [2.0, 2.0, 2.48, 2.48], "C2–Ir(s)": [2.14, 2.16], "O10–Ir(s)": [2.08], "O11–Ir(s)": [2.06]}, "own_bonds_Å": {"C1–C2": 1.41, "C2–C3": 1.51, "C3–C6": 1.56, "C6–C9": 1.5, "C9–O10": 1.27, "C9–O11": 1.27}, "bader_charge_e": -0.91, "bader_charges_e": {"C1": -0.34, "C2": -0.23, "C3": 0.07, "C6": 0.06, "C9": 1.52, "O10": -1.08, "O11": -1.07}, "work_function_eV": {"clean": 5.81, "with_it": 4.91}, "d_band_centre_of_the_bonded_atoms_when_clean_eV": -2.02, "largest_move_of_a_slab_atom_Å": 0.1, "wavenumbers_cm-1": "93 111 119 140 211 247 299 314 319 392 410 520 601 639 706 794 853 962 974 1016 1152 1193 1270 1278 1306 1365 1396 1432 1449 2930 2969 2986 3044", "poses_and_their_eV_above_it_on_the_structures_mesh": [["C to 4 Ir; C to 2 Ir; O to 1 Ir (×2)", 0.0], ["C to 2 Ir (×2); C to 1 Ir; O to 1 Ir; O to 2 Ir", 0.09], ["C to 3 Ir; C to 2 Ir; O to 1 Ir; O to 2 Ir", 0.14], ["C to 3 Ir; C to 2 Ir; O to 1 Ir (×2)", 0.17], ["C to 3 Ir; C to 2 Ir; O to 2 Ir; O to 1 Ir", 0.17]], "structure_Å": "C1 0.00 0.00 1.13; C2 -0.01 1.30 1.66; C3 0.21 1.60 3.13; H4 1.28 1.42 3.31; H5 -0.35 0.84 3.71; C6 -0.16 3.00 3.70; H7 -1.19 3.01 4.08; H8 0.53 3.25 4.52; C9 -0.06 4.00 2.58; O10 1.09 4.24 2.11; O11 -1.17 4.39 2.09; Ir(s) -1.39 -0.97 0.07; Ir(s) -1.37 1.78 0.09; Ir(s) 1.37 -0.98 0.07; Ir(s) 1.35 1.77 0.05; Ir(s) 1.41 4.53 0.07; Ir(s) -1.43 4.54 0.05"}, "run_times": ["a search for a fragment's poses with the learned potential PET-MAD (91 atoms): 639 s on 16 vCPUs (Intel Xeon).", "relaxations with a learned potential, and not DFT (91 atoms): 30 s on one shared H100.", "rev-vdW-DF2 relaxation of a slab, 6 runs (80 to 91 atoms): 58 to 374 s each on 16 vCPUs (AMD EPYC, Intel Xeon).", "rev-vdW-DF2 single point on a slab, with a search for lower electronic states, 4 runs (80 to 91 atoms): 29 to 641 s each on 16 vCPUs (AMD EPYC, Intel Xeon).", "r²SCAN+rVV10 single point on a slab, with a search for lower electronic states, 2 runs (80 to 91 atoms): 193 to 460 s each on 16 vCPUs (AMD EPYC, Intel Xeon).", "optB88-vdW single point on a slab, with a search for lower electronic states, 2 runs (80 to 91 atoms): 49 to 141 s each on 16 vCPUs (AMD EPYC).", "RPBE single point on a slab, with a search for lower electronic states, 2 runs (80 to 91 atoms): 56 to 153 s each on 16 vCPUs (AMD EPYC, Intel Xeon).", "rev-vdW-DF2 force constants of an adsorbate by finite differences in the DFT code, 2 runs (91 atoms): 920 to 1,307 s each on 16 vCPUs (AMD EPYC, Intel Xeon)."]}